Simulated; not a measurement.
{"formula": "YRu4Sn6", "space_group": "I-42m", "property": "orbital make-up of the electronic states", "method": {"name": "r²SCAN, with Löwdin's projections of the states", "program": "our DFT code", "known_error": "In our tests on 61 crystals, our DFT code and VASP agreed within 0.05 eV on a centre and 1 point on a share nine times in ten, but another choice of orbitals often changes a share by 10 to 60% of itself, and typically moves a centre by 0.1 eV, or by 0.3 for an early metal's d and 0.7 for a metal's p."}, "notes": ["Our DFT code projects the states on free atoms' orbitals, made orthogonal by Löwdin's method, and our own script averages over energy, so counts and shares are approximate.", "A shell's centre is the mean energy of the middle 80% of its filled states, over all its element's atoms, and its marks are the means around their 10% and 90% points. Its count includes its share of the bonds, so a formally empty shell has one too.", "Energies are from the Fermi level, and states are counted down to −12 eV, or −17 for Y 4d, Sn 5s and Sn 5p. A shell may have gaps between its marks, so its centre is a mean and needn't be a level. Weight in a distant band can pull a mark far out, and the centre too.", "Densities of states are of both spins, and are converged to about 5%, except beside narrow peaks and in dips. Those at the Fermi level are averaged over about 0.1 eV, so beside a steep edge they take in its tail.", "The rest of the states lies in shells that aren't named, such as most elements' outer s, or in no orbital, as between the atoms. Most metals' empty p shells aren't projected on, so their neighbours' counts and shares take in part of that weight.", "The d shell of Y is wide enough to take in part of the neighbours' states, so its weight in the filled states and at the Fermi level can be too high.", "These states are calculated without spin–orbit coupling, which would split Sn 5p."], "structure": {"cell": {"a": 6.866, "c": 9.802}, "sites": [["Y", "2a", 0, 0, 0], ["Ru", "8i", 0.1743, 0.1743, 0.4227], ["Sn", "4c", 0, 0.5, 0], ["Sn", "8i", 0.1743, 0.1743, 0.7063]], "relaxed_in": "r²SCAN", "starting_structure": "a calculated one from the Materials Project"}, "values": {"filled_shells": {"Y 4d": {"electrons_per_atom": 1.9, "centre_eV": -2.18, "lower_mark_eV": -6.8, "upper_mark_eV": -0.3}, "Ru 4d": {"electrons_per_atom": 7.6, "centre_eV": -1.89, "lower_mark_eV": -4.3, "upper_mark_eV": -0.5}, "Sn 5s": {"electrons_per_atom": 1.4, "centre_eV": -7.22, "lower_mark_eV": -9.2, "upper_mark_eV": -3.1}, "Sn 5p": {"electrons_per_atom": 2.5, "centre_eV": -2.78, "lower_mark_eV": -6.4, "upper_mark_eV": -0.6}}, "states_at_the_fermi_level_per_eV_per_atom": 0.63, "mean_states_per_eV_per_atom_in_ranges_from_the_fermi_level": {"−1.5 to 0 eV": 1.16, "−0.3 to 0 eV": 0.65, "0 to 0.3 eV": 0.3, "0 to 1.5 eV": 0.26}, "shares_at_the_fermi_level_percent": {"Ru 4d": 53, "Sn 5p": 31, "Y 4d": 8, "Sn 5s": 3, "the rest": 5}, "states_at_the_fermi_level_per_eV_per_atom_of_its_element": {"Y 4d": 0.58, "Ru 4d": 0.92, "Sn 5s": 0.031, "Sn 5p": 0.36}}, "ground_state": {"method": "r²SCAN", "program": "our DFT code", "energy_above_hull_meV_per_atom": 0, "magnetic_order": "none"}, "notes_on_the_results": {"notes": ["Within 1.5 eV of the Fermi level the density of states, per eV and atom and averaged over about 0.1 eV, is highest (1.63) at −1.05 eV. It stays above half of that from −2.08 to −0.28 eV. Within 1.5 eV of the Fermi level it is lowest (0.009) at +0.35 eV."]}, "run_times": {"this_property": ["Our DFT code, r²SCAN single point with density of states (11 atoms, 7×7×7 k-mesh, 14×14×14 k-mesh for the density of states): 47 s on 16 vCPUs (AMD EPYC)."]}}